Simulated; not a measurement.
{"material": "amorphous SiO₂/largely crystalline HfO₂ with an oxide layer of 75% Zr and 25% Ce", "family": "dipole layers between amorphous silica and largely crystalline hafnia", "design": {"dopant": "Ce", "codopant": "Zr", "share": 75}, "added_cations_1e14_per_cm2": {"Ce": 1.81, "Zr": 5.44}, "method": "Learned potentials made this structure. NEP89 quenched the two films, and PET-MAD relaxed them, and then, with every mass set to 25 u, melted the middle of the stack at 5000 K, held it at 3200 K for 4.5 ps, cooled it to 1400 K in 9 ps and then to 100 K, and relaxed it. r²SCAN at 500 eV (PAW, Γ point, dipole correction) then relaxed it for up to 12 steps, towards 0.12 eV/Å. Atoms tagged 0 stayed where the potentials put them, and those tagged 2 moved as one body. The undoped stacks' and crystalline oxides' values were calculated beforehand in the DFT code, with the same PAW files. A threshold shift is the vacuum step of a blank, which is the same stack with a layer of HfO₂, less this stack's.", "check_against_measurements": "This method missed its check: for six elements, differences between mean shifts were 0.32 V off, where 0.25 was allowed and predicting no change gives 0.44. That supports a large change's direction, and not its size. The other quantities are unchecked. No measured shift was compared for Ce. No measured shift was compared for Zr.", "limits": "There is no silicon channel, gate metal or fixed charge, and the layer was put at the interface by hand. The potentials have no explicit long-range electrostatics. PET-MAD's energies favour large dipoles more than r²SCAN's do, so it probably exaggerates differences between layers. The slab's free faces can set its gap. The melt's height is fixed by an assumed volume for each oxide, which the added thickness mostly repeats.", "note": "This is one small glass. Its step scatters from glass to glass by 0.6 to 1.2 V, depending on the layer, so only the mean of many is a prediction. A state's shares are as the DFT code divides it among the atoms, and another division would give other shares.", "zero_of_the_shifts": "The blank only adds HfO₂ to HfO₂, which should shift nothing, yet its vacuum step lies 0.26 ± 0.05 V from that of the stack with no layer, for an unknown cause. So the zero of these shifts is unsure by about that much, and those from the blank were mostly more negative than the measured ones.", "threshold_shift_of_all_cells_V": {"mean": -0.289, "standard_error": 0.06, "cells": 124, "mean_from_the_stack_with_no_layer": -0.02}, "r2SCAN": {"vacuum_step_hafnia_less_silica_eV": -1.983, "slab_gap_eV": 1.123, "highest_filled_state_shares": {"O": 0.96, "Si": 0.03, "Hf": 0.0, "Zr": 0.01, "Ce": 0.0}, "lowest_empty_state_shares": {"O": 0.03, "Si": 0.0, "Hf": 0.0, "Zr": 0.0, "Ce": 0.97}, "threshold_shift_V": 0.077, "largest_force_left_eV_per_angstrom": 0.112, "dopants": {"Ce": {"effective_coordination_number": 4.49, "oxygen_bond_angstrom": 2.176, "share_of_its_oxygens_on_Si": 0.56, "share_of_its_oxygens_on_Hf": 0.33}, "Zr": {"effective_coordination_number": 5.17, "oxygen_bond_angstrom": 2.074, "share_of_its_oxygens_on_Si": 0.43, "share_of_its_oxygens_on_Hf": 0.63}}, "Si_O_Si_bridges": 37, "oxygens_on_one_Si": 22, "O_O_bonds": 0}, "structure_from_the_learned_potentials": {"cell_angstrom": [10.5, 10.5, 30.0], "elements": "O O O O O Si O Si O O O O Si O Si O Si O Si O O O O Si O Si Si Si O Si O O O Si O Si Si O Si Si O O Si O O Si O Si O O O O O O O Si Si O O O O Si O O O O O O Si O O Si O Hf O O O O Hf Hf O O Hf O O Hf O O Hf O Hf O O O O O Hf O Hf O O O O O O O Hf O O O Hf Hf Hf O O Hf O Hf Hf O O O Hf Hf Hf O O O O O O Hf Hf Hf O O Hf O O O O O O Hf O O Zr Zr O Ce O O O O O O O O Zr O O O Zr O Zr Zr O Ce", "tags": "000101110101011001100000000101101110000000101101110011000101111110111101122221211211221121212222121122221221211221121212221111222112111211111212111111111111111111111111", "positions_angstrom": [[1.98, 3.914, 8.226], [7.871, 2.614, 8.344], [5.545, 5.747, 6.848], [4.184, 6.165, 10.073], [4.013, 0.08, 6.268], [1.825, 4.291, 11.543], [5.798, 4.086, 10.864], [3.432, 6.127, 13.39], [9.98, 6.447, 5.466], [1.856, 3.798, 17.422], [4.756, 4.007, 8.615], [5.279, 10.152, 20.58], [0.583, 4.335, 8.955], [5.518, 8.408, 10.808], [4.07, 7.598, 10.805], [0.914, 9.46, 9.205], [7.845, 2.907, 6.729], [1.005, 3.009, 12.082], [2.334, 10.065, 9.716], [8.814, 4.104, 6.207], [8.344, 1.584, 5.893], [6.611, 7.559, 8.525], [1.002, 4.284, 5.812], [5.262, 9.753, 6.884], [1.362, 9.98, 6.691], [8.335, 0.04, 6.416], [10.143, 5.045, 6.306], [1.931, 2.768, 16.162], [5.351, 8.254, 6.26], [7.178, 4.461, 11.62], [0.122, 10.33, 18.649], [2.798, 0.661, 8.519], [8.254, 6.167, 14.838], [8.032, 0.042, 11.07], [7.054, 5.042, 18.569], [9.176, 7.733, 6.104], [5.084, 4.227, 7.046], [10.095, 8.07, 7.401], [2.203, 3.553, 6.638], [0.196, 9.522, 7.756], [6.27, 3.27, 6.478], [4.989, 9.603, 8.471], [7.366, 3.838, 17.404], [9.394, 0.018, 7.671], [8.611, 1.53, 10.642], [4.474, 4.535, 10.108], [2.123, 1.965, 6.333], [5.85, 7.724, 15.984], [7.507, 9.746, 9.722], [3.212, 3.833, 10.82], [6.756, 10.362, 6.755], [8.835, 9.25, 5.487], [3.819, 7.426, 12.396], [9.207, 6.372, 17.171], [10.26, 2.956, 9.128], [2.582, 0.539, 6.92], [6.294, 7.138, 6.977], [3.105, 8.652, 10.059], [7.734, 7.048, 6.296], [4.225, 10.347, 14.0], [8.358, 4.125, 10.534], [8.711, 7.241, 15.897], [7.074, 5.928, 12.248], [0.684, 0.458, 14.273], [2.109, 0.345, 11.096], [10.331, 5.324, 7.909], [2.167, 5.385, 12.686], [0.917, 5.015, 10.374], [8.736, 2.818, 9.674], [5.34, 1.054, 16.921], [3.7, 4.014, 6.229], [6.19, 8.877, 9.384], [5.014, 9.067, 16.385], [1.8, 7.358, 23.006], [5.298, 0.675, 24.534], [0.05, 0.988, 22.708], [5.297, 3.482, 24.472], [1.777, 4.848, 20.718], [8.801, 2.108, 23.001], [5.201, 1.103, 19.084], [2.965, 6.837, 14.759], [1.798, 0.675, 24.529], [3.565, 3.792, 20.408], [6.724, 0.052, 12.002], [5.301, 8.735, 24.48], [5.301, 7.359, 23.011], [7.065, 7.549, 19.03], [1.799, 10.182, 20.58], [3.551, 10.023, 24.106], [1.872, 7.654, 20.872], [0.052, 10.025, 24.104], [7.008, 2.585, 18.557], [3.549, 0.989, 22.714], [8.8, 5.922, 24.531], [5.295, 5.921, 24.534], [7.054, 8.767, 22.529], [1.844, 1.164, 19.124], [0.05, 6.241, 22.712], [7.033, 9.023, 20.407], [3.468, 7.713, 18.755], [1.798, 5.921, 24.527], [3.549, 6.242, 22.711], [1.796, 3.482, 24.467], [7.049, 6.243, 22.719], [5.116, 6.61, 16.905], [3.543, 3.511, 22.517], [0.047, 4.771, 24.096], [3.541, 10.421, 18.75], [0.049, 8.762, 22.526], [8.778, 7.677, 20.91], [0.035, 3.7, 20.441], [3.546, 4.772, 24.098], [5.298, 2.107, 23.005], [8.703, 2.354, 20.775], [0.065, 2.303, 19.004], [7.051, 10.025, 24.11], [5.416, 2.35, 20.794], [1.798, 2.107, 22.998], [6.904, 10.345, 16.548], [1.803, 8.733, 24.475], [8.798, 3.483, 24.47], [0.045, 3.513, 22.513], [0.134, 4.719, 16.822], [5.277, 6.366, 19.106], [0.062, 9.06, 20.417], [8.804, 10.163, 20.47], [7.048, 3.516, 22.519], [7.05, 0.992, 22.72], [8.801, 8.734, 24.483], [8.955, 3.674, 17.23], [3.573, 5.248, 18.974], [7.048, 4.772, 24.103], [7.061, 3.725, 20.413], [3.534, 9.038, 20.358], [8.74, 4.911, 20.611], [8.804, 0.676, 24.531], [8.832, 6.427, 19.233], [1.813, 2.367, 20.85], [5.206, 7.617, 20.784], [5.876, 7.506, 14.4], [5.411, 4.907, 20.576], [3.558, 8.765, 22.524], [1.519, 6.414, 17.147], [8.801, 7.361, 23.012], [2.313, 9.341, 16.195], [6.583, 4.051, 16.054], [6.613, 5.109, 14.145], [8.918, 1.071, 18.966], [0.658, 3.397, 15.363], [0.432, 0.977, 12.217], [3.588, 2.396, 18.971], [8.705, 0.66, 16.902], [4.648, 5.14, 13.682], [7.27, 3.595, 13.009], [9.364, 10.012, 11.809], [1.741, 1.266, 16.933], [6.97, 10.125, 14.63], [0.031, 7.614, 19.087], [5.761, 9.388, 13.276], [7.383, 8.141, 16.466], [9.804, 8.342, 15.513], [3.243, 2.344, 15.336], [3.676, 0.416, 15.808], [0.048, 5.084, 18.912], [3.034, 7.524, 16.561], [1.777, 6.308, 19.274], [6.97, 10.383, 18.731], [0.167, 10.183, 16.079]]}, "structure_after_r2SCAN": {"cell_angstrom": [10.5, 10.5, 30.0], "elements": "O O O O O Si O Si O O O O Si O Si O Si O Si O O O O Si O Si Si Si O Si O O O Si O Si Si O Si Si O O Si O O Si O Si O O O O O O O Si Si O O O O Si O O O O O O Si O O Si O Hf O O O O Hf Hf O O Hf O O Hf O O Hf O Hf O O O O O Hf O Hf O O O O O O O Hf O O O Hf Hf Hf O O Hf O Hf Hf O O O Hf Hf Hf O O O O O O Hf Hf Hf O O Hf O O O O O O Hf O O Zr Zr O Ce O O O O O O O O Zr O O O Zr O Zr Zr O Ce", "tags": "000101110101011001100000000101101110000000101101110011000101111110111101122221211211221121212222121122221221211221121212221111222112111211111212111111111111111111111111", "positions_angstrom": [[1.98, 3.914, 8.226], [7.871, 2.614, 8.344], [5.545, 5.747, 6.848], [4.162, 6.204, 10.068], [4.013, 0.08, 6.268], [1.846, 4.338, 11.548], [5.811, 4.184, 10.869], [3.411, 6.238, 13.391], [9.98, 6.447, 5.466], [1.792, 3.977, 17.477], [4.756, 4.007, 8.615], [5.245, 10.359, 20.578], [0.583, 4.335, 8.955], [5.527, 8.42, 10.8], [4.07, 7.641, 10.796], [0.914, 9.46, 9.205], [7.845, 2.907, 6.729], [1.029, 3.061, 12.11], [2.315, 10.096, 9.717], [8.814, 4.104, 6.207], [8.344, 1.584, 5.893], [6.611, 7.559, 8.525], [1.002, 4.284, 5.812], [5.262, 9.753, 6.884], [1.362, 9.98, 6.691], [8.335, 0.04, 6.416], [10.143, 5.045, 6.306], [1.913, 2.996, 16.18], [5.351, 8.254, 6.26], [7.196, 4.541, 11.617], [0.099, 10.518, 18.627], [2.798, 0.661, 8.519], [8.244, 6.356, 14.825], [8.007, 0.068, 11.046], [7.028, 5.236, 18.543], [9.176, 7.733, 6.104], [5.084, 4.227, 7.046], [10.095, 8.07, 7.401], [2.203, 3.553, 6.638], [0.196, 9.522, 7.756], [6.27, 3.27, 6.478], [4.989, 9.603, 8.471], [7.344, 4.034, 17.386], [9.394, 0.018, 7.671], [8.61, 1.551, 10.636], [4.479, 4.576, 10.097], [2.123, 1.965, 6.333], [5.827, 7.91, 15.973], [7.505, 9.761, 9.707], [3.234, 3.87, 10.842], [6.756, 10.362, 6.755], [8.835, 9.25, 5.487], [3.793, 7.514, 12.386], [9.184, 6.6, 17.154], [10.26, 2.956, 9.128], [2.582, 0.539, 6.92], [6.294, 7.138, 6.977], [3.105, 8.707, 10.078], [7.734, 7.048, 6.296], [4.154, 10.499, 13.989], [8.366, 4.146, 10.537], [8.686, 7.452, 15.869], [7.115, 6.026, 12.219], [0.646, 0.675, 14.295], [2.045, 0.408, 11.076], [10.331, 5.324, 7.909], [2.176, 5.45, 12.682], [0.927, 5.022, 10.37], [8.732, 2.842, 9.668], [5.308, 1.24, 16.907], [3.7, 4.014, 6.229], [6.193, 8.881, 9.373], [4.988, 9.248, 16.376], [1.766, 7.57, 22.984], [5.264, 0.887, 24.512], [0.016, 1.2, 22.685], [5.263, 3.694, 24.45], [1.74, 5.054, 20.694], [8.767, 2.32, 22.979], [5.165, 1.292, 19.071], [2.925, 6.982, 14.744], [1.764, 0.887, 24.507], [3.537, 3.996, 20.381], [6.677, 0.136, 11.948], [5.268, 8.947, 24.458], [5.267, 7.571, 22.988], [7.032, 7.748, 19.012], [1.766, 10.394, 20.567], [3.517, 10.236, 24.083], [1.845, 7.861, 20.85], [0.018, 10.238, 24.081], [6.988, 2.779, 18.531], [3.516, 1.202, 22.692], [8.767, 6.135, 24.509], [5.262, 6.134, 24.512], [7.02, 8.979, 22.507], [1.811, 1.37, 19.108], [0.016, 6.454, 22.69], [6.994, 9.223, 20.383], [3.445, 7.911, 18.73], [1.765, 6.134, 24.505], [3.516, 6.454, 22.689], [1.762, 3.694, 24.444], [7.016, 6.455, 22.696], [5.092, 6.794, 16.888], [3.51, 3.724, 22.494], [0.014, 4.983, 24.074], [3.508, 10.616, 18.737], [0.016, 8.974, 22.504], [8.742, 7.878, 20.886], [-0.001, 3.903, 20.413], [3.512, 4.984, 24.076], [5.265, 2.32, 22.983], [8.657, 2.549, 20.758], [0.017, 2.487, 18.999], [7.017, 10.237, 24.088], [5.389, 2.557, 20.773], [1.765, 2.319, 22.976], [6.869, 10.547, 16.523], [1.769, 8.945, 24.453], [8.765, 3.696, 24.448], [0.011, 3.725, 22.491], [0.105, 4.94, 16.807], [5.242, 6.567, 19.09], [0.038, 9.261, 20.394], [8.774, 10.359, 20.451], [7.014, 3.728, 22.497], [7.016, 1.205, 22.698], [8.768, 8.946, 24.461], [8.933, 3.876, 17.21], [3.548, 5.44, 18.958], [7.014, 4.985, 24.08], [7.026, 3.925, 20.393], [3.5, 9.24, 20.336], [8.704, 5.111, 20.595], [8.771, 0.888, 24.509], [8.8, 6.627, 19.219], [1.783, 2.578, 20.825], [5.172, 7.826, 20.764], [5.854, 7.681, 14.388], [5.387, 5.119, 20.559], [3.525, 8.978, 22.502], [1.503, 6.618, 17.139], [8.767, 7.573, 22.989], [2.298, 9.542, 16.19], [6.558, 4.241, 16.038], [6.627, 5.262, 14.112], [8.876, 1.256, 18.957], [0.671, 3.652, 15.357], [0.361, 1.049, 12.185], [3.564, 2.593, 18.957], [8.675, 0.822, 16.893], [4.655, 5.287, 13.687], [7.269, 3.706, 13.026], [9.312, 10.037, 11.836], [1.713, 1.476, 16.916], [6.909, 10.309, 14.612], [0.003, 7.811, 19.078], [5.699, 9.544, 13.27], [7.357, 8.342, 16.445], [9.762, 8.561, 15.47], [3.236, 2.573, 15.365], [3.642, 0.631, 15.783], [0.007, 5.29, 18.896], [3.018, 7.72, 16.531], [1.752, 6.505, 19.256], [6.93, 10.567, 18.718], [0.154, 10.384, 16.102]]}, "run_times": ["melt and quench of 2 cells with the learned potential PET-MAD, 64 runs (168 atoms): 2,177 to 7,781 s each on 4 vCPUs (AMD EPYC, Intel Xeon).", "r²SCAN relaxation, 128 runs (168 atoms): 385 to 3,536 s each on 16 vCPUs (AMD EPYC, Intel Xeon).", "HSE06 single point, 4 runs (168 atoms): 550 to 2,776 s each on 16 vCPUs (AMD EPYC, Intel Xeon)."]}